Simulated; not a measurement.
{"formula": "K2NaInF6", "space_group": "Fm-3m", "property": "relaxed structure and formation energy", "method": {"name": "r²SCAN", "program": "dft", "known_error": "On oxides and halides in our tests, it missed measured formation enthalpies by 0.07 eV per atom and volumes by 1% on average. Its competing phases and elements may have used any of our builds. Put on one zero, their energies agreed within 0.13 meV per atom in nine of ten, but about one magnetic run in fifty ended in another state."}, "notes": ["The hull is built from a list of measured and predicted phases of these elements, in the same method. Most of those were relaxed by a learned potential and then loosely by DFT, which in a few left the potential's cell as it was.", "The formation energy is relative to bcc K, bcc Na, tetragonal In and F₂ molecules.", "A real form can lie above another if it is made at high pressure or temperature. DFT can also misrank two forms, as r²SCAN puts rutile above anatase, and hcp Co above bcc.", "The gap of a halide in r²SCAN is typically 25 to 35% too narrow, by our tests."], "caution": "Some of these results are doubtful; see the notes after them.", "structure": {"cell": {"a": 8.539}, "sites": [["K", "8c", 0.25, 0.25, 0.25], ["Na", "4a", 0, 0, 0], ["In", "4b", 0.5, 0.5, 0.5], ["F", "24e", 0.258, 0, 0]], "relaxed_in": "r²SCAN", "before_relaxation": {"source": "a calculated one from the Materials Project", "space_group": "Fm-3m", "cell": {"a": 8.732}, "sites": [["K", "8c", 0.25, 0.25, 0.25], ["Na", "4a", 0, 0, 0], ["In", "4b", 0.5, 0.5, 0.5], ["F", "24e", 0.2595, 0, 0]]}}, "values": {"formation_energy_eV_per_atom": -2.996, "energy_above_hull_meV_per_atom": 10, "cohesive_energy_eV_per_atom": 4.04, "band_gap_eV": 6.41, "gap_is_direct": false, "least_direct_gap_eV": 6.44, "density_g_per_cm3": 3.52, "volume_Å3_per_atom": 15.57, "magnetic_order": "none", "dimensions_of_bonding": 3, "is_polar": false, "nearest_neighbours_Å": {"In–F": 2.07, "Na–F": 2.2, "K–F": 3.02}, "neighbours": {"K": "12 F at 3.02 Å [KF₁₂ cuboctahedron]", "Na": "6 F at 2.20 Å [NaF₆ octahedron]", "In": "6 F at 2.07 Å [InF₆ octahedron]", "F": "1 In at 2.07 Å, 1 Na at 2.20 Å and 4 K at 3.02 Å"}, "shortest_distances_of_other_pairs_Å": {"K–Na": 3.7, "K–In": 3.7}, "lowest_mixture_of_other_formulas": [{"formula": "K3InF6", "space_group": "P2_1/c", "share_of_atoms": 0.667, "formation_energy_eV_per_atom": -2.995, "structure_is_from": "OQMD"}, {"formula": "Na3InF6", "space_group": "P2_1/c", "share_of_atoms": 0.333, "formation_energy_eV_per_atom": -2.945, "structure_is_from": "the Materials Project"}], "energy_above_that_mixture_meV_per_atom": -17}, "notes_on_the_results": {"notes": ["A learned potential took the relaxation's first steps, and DFT finished it. Its relaxation looked for no distortion of lower symmetry, except any that an order of spins or orbitals brings. A separate calculation of its harmonic phonons, in the same method, gave an imaginary mode. That may mean that the crystal would distort at 0 K. These values are for the structure as given.", "Through its 6 F, Na shares corners with 6 In. Through its 6 F, In shares corners with 6 Na. That count leaves out K.", "The crystal lies 10 meV per atom above another structure of this formula, one from OQMD in space group P2_1/c. That structure has a formation energy of −3.006 eV per atom and 15.4 Å³ per atom, and is listed with 20 atoms in its primitive cell. On its own mesh of k-points, that structure's gap is 6.4 eV in r²SCAN.", "The relaxed crystal is itself among the listed phases, one from the Materials Project, and the Materials Project or the COD lists a sample in its space group.", "No moments survive from a start with parallel spins.", "The band gap is indirect, from L to Γ. The least direct gap lies at Γ."]}, "run_times": {"relaxation_and_ground_state": ["r²SCAN single point, 2 runs (10 atoms): 9 s (6×6×6 k-mesh) and 11 s (4×4×4 k-mesh, spin-polarised) on 4 vCPUs (AMD EPYC).", "r²SCAN relaxation (10 atoms, 4×4×4 k-mesh, 5 steps): 9 s on 4 vCPUs (AMD EPYC).", "r²SCAN single point with band energies, 2 runs (10 atoms, 4×4×4 k-mesh): 6 s (bands at 12 k-points) and 11 s (bands at 32 k-points) on 4 vCPUs (AMD EPYC).", "Together these used 3.1 vCPU-minutes."]}}